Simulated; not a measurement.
{"formula": "Sr2Co(CO3)F5", "space_group": "P2_1/c", "property": "effective masses", "method": {"name": "r²SCAN+U without spin–orbit coupling or phonons, as the bare bands' conductivity masses, averaged over each edge's carriers at 300 K", "program": "The DFT code and BoltzTraP2 26.3.1"}, "notes": ["A carrier's mass is the harmonic mean over directions.", "The distance to the next band is the least at one k-point, among the states within 0.1 eV of the edge.", "A density-of-states mass gives the effective density of states at 300 K, and can lie under the conductivity mass where a band isn't parabolic.", "Values are capped at 50 mₑ. A heavier mass is only rough, and the interpolation's noise can make it far too light.", "Coordinates of k are in the reciprocal axes of the conventional cell.", "The remaining notes are on the crystal's structure and ground state.", "In a compound of low-spin Fe, Co or Ni without moments, the gap in r²SCAN+U can be too wide as well as too narrow."], "caution": "Some of these results are doubtful; see the notes after them.", "values": {"electron_mass_mₑ": 38, "electron_masses_by_direction_mₑ": {"at 16° from c": 28, "along b": 31, "at 16° from the normal to the bc plane": "over 50"}, "electron_density_of_states_mass_mₑ": 26, "effective_density_of_conduction_states_at_300_K_per_cm3": 3.3e+21, "conduction_bottom_at": "near k = (0.46, 0.04, −0.39)", "distance_to_the_next_conduction_band_eV": 0.0, "hole_mass_mₑ": 7.9, "hole_masses_by_direction_mₑ": {"along a": 2.7, "normal to the ab plane": "over 50", "along b": "over 50"}, "hole_density_of_states_mass_mₑ": 12, "effective_density_of_valence_states_at_300_K_per_cm3": 9.9e+20, "valence_top_at": "Γ", "distance_to_the_next_valence_band_eV": 0.0}, "structure": {"cell": {"a": 5.471, "b": 8.708, "c": 13.425, "beta": 105.57}, "sites": [["Sr", "4e", 0.1917, 0.1089, 0.4028], ["Sr", "4e", 0.1916, 0.6387, 0.4118], ["Co", "4e", 0.2983, 0.6308, 0.6667], ["C", "4e", 0.3312, 0.126, 0.6426], ["O", "4e", 0.0957, 0.1211, 0.5908], ["O", "4e", 0.3788, 0.1319, 0.7422], ["O", "4e", 0.5037, 0.1251, 0.5945], ["F", "4e", 0.0197, 0.1298, 0.9332], ["F", "4e", 0.1773, 0.0294, 0.228], ["F", "4e", 0.1676, 0.7208, 0.2349], ["F", "4e", 0.3868, 0.7158, 0.0873], ["F", "4e", 0.4094, 0.009, 0.0853]], "relaxed_in": "r²SCAN+U (U = 2.3 eV on Co)", "starting_structure": "a calculated one from the Alexandria database"}, "ground_state": {"method": "r²SCAN+U", "program": "dft", "energy_above_hull_meV_per_atom": 37, "magnetic_order": "none"}, "notes_on_the_results": {"notes": ["Electrons, whose edge lies at a point near k = (0.46, 0.04, −0.39): 28.5 mₑ at 16° from c, 31.4 along b and 79 at 16° from the normal to the bc plane, with a harmonic mean of 37.7. Their density-of-states mass, with all bands and valleys, is 26.1 mₑ. At the edge's own wavevector, the next band lies 0.01 eV higher. Among the states within 0.1 eV of the edge, that vertical distance falls to zero.", "Holes, whose edge lies at Γ: 2.72 mₑ along a, 130 normal to the ab plane and 230 along b, with a harmonic mean of 7.91. Their density-of-states mass, with all bands and valleys, is 11.6 mₑ. At the edge's own wavevector, the next band lies 0.02 eV lower. Among the states within 0.1 eV of the edge, that vertical distance falls to zero.", "A check of the slopes at some points suggests that the interpolation makes the electrons about 10% too heavy."], "on_the_method": {"known_error": "We have no test on bands as narrow as its electrons' and holes', whose masses depend strongly on the functional and the U, and whose real carriers often hop as small polarons."}}, "run_times": {"this_property": ["r²SCAN+U single point with band energies, 5 runs (48 atoms, 72 k-points): from 23 s (bands at 33 k-points) to 3.1 min (bands at 320 k-points) on 16 vCPUs, summing to 7.0 min.", "BoltzTraP2, band interpolation and Boltzmann transport (48 atoms, 12 bands, 182 irreducible k-points): 4 s on 4 vCPUs (AMD EPYC).", "Together these used 1.9 vCPU-hours."]}}